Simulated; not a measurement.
{"formula": "Y6PdSi2", "space_group": "P-62m", "property": "plasma frequency and Fermi velocity", "method": {"name": "r²SCAN", "program": "The DFT code and BoltzTraP2 26.3.1", "known_error": "In our tests on 28 metals, its plasma frequencies missed the measured ones by 13% in the median and were mostly too high, most of all in the magnets Fe and FeSn, at 1.7 and 2.6 times the measured."}, "notes": ["BoltzTraP2 interpolated the bands from 108 irreducible k-points. The sums over the Fermi surface are at 300 K, without spin–orbit coupling. The plasma frequency is Drude's, unscreened. All electrons are taken to have one mean free path λ, which isn't calculated. Correlations that make electrons heavier are left out.", "These are the figures of the magnetic order that is given, and can change much with that order.", "The remaining notes are on the crystal's structure and ground state.", "r²SCAN can give a metal moments that are too large, or that the real one lacks, and can choose the wrong order."], "structure": {"cell": {"a": 7.965, "c": 4.188}, "sites": [["Y", "3f", 0.4083, 0, 0], ["Y", "3g", 0.7408, 0, 0.5], ["Pd", "1a", 0, 0, 0], ["Si", "2d", "1/3", "2/3", 0.5]], "relaxed_in": "r²SCAN", "starting_structure": "a calculated one from the Open Quantum Materials Database"}, "values": {"plasma_frequency_eV": 1.79, "rms_fermi_velocity_1e5_m_per_s": 2.0, "resistivity_times_mean_free_path_1e-16_ohm_m2": 36.7, "lowest_plasma_frequency_eV": 1.17, "highest_plasma_frequency_eV": 2.63, "resistivity_times_mean_free_path_along_best_axis_1e-16_ohm_m2": 19.2, "resistivity_times_mean_free_path_along_worst_axis_1e-16_ohm_m2": 67.0, "spin_polarisation_of_current_percent": 25}, "ground_state": {"method": "r²SCAN", "program": "dft", "energy_above_hull_meV_per_atom": 72, "magnetic_order": "ferromagnetic"}, "notes_on_the_results": {"notes": ["The plasma frequency is 1.17 eV in the ab plane and 2.63 along c, with a root mean square of 1.79.", "The resistivity times λ is 67.0 × 10⁻¹⁶ Ω m² in the ab plane and 19.2 along c, with a harmonic mean of 36.7.", "The mean plasma frequency is 1.42 eV for the majority spin and 1.10 eV for the minority spin, which add in squares. In these sums the two spins have 0.72 and 0.06 states per eV and atom, with root-mean-square velocities of 1.65 and 4.32 × 10⁵ m/s. With one relaxation time, the current's spin polarisation is 25%, in favour of the majority spin."]}, "run_times": {"this_property": ["r²SCAN single point with band energies, 3 runs (9 atoms, 576 k-points, spin-polarised): from 14 s (bands at 42 k-points) to 59 s (bands at 320 k-points) on 16 vCPUs, summing to 1.7 min.", "BoltzTraP2, band interpolation and Boltzmann transport, 2 runs (9 atoms): 8 s (12 bands, 42 irreducible k-points) and 8 s (14 bands, 108 irreducible k-points) on 4 vCPUs (Intel Xeon).", "Together these used 29 vCPU-minutes."]}}